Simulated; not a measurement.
{"formula": "C22H26CuF6N6O2Si", "space_group": "P-1", "property": "orbital make-up of the electronic states", "method": {"name": "r²SCAN+rVV10, with Löwdin's projections of the states", "program": "our DFT code", "known_error": "In our tests on 61 crystals, our DFT code and VASP agreed within 0.05 eV on a centre and 1 point on a share nine times in ten, but another choice of orbitals often changes a share by 10 to 60% of itself, and typically moves a centre by 0.1 eV, or by 0.3 for an early metal's d and 0.7 for a metal's p."}, "notes": ["Our DFT code projects the states on free atoms' orbitals, made orthogonal by Löwdin's method, and our own script averages over energy, so counts and shares are approximate.", "A shell's centre is the mean energy of the middle 80% of its filled states, over all its element's atoms, and its marks are the means around their 10% and 90% points. Its count includes its share of the bonds, so a formally empty shell has one too.", "Energies are from the valence-band top, and states are counted down to −12 eV. A shell may have gaps between its marks, so its centre is a mean and needn't be a level. Weight in a distant band can pull a mark far out, and the centre too.", "The shares of the highest filled and the lowest empty state are means over any states that are degenerate with them. Those within 0.3 eV can differ, since a flatter band nearby can outweigh that state.", "The rest of the states lies in shells that aren't named, such as most elements' outer s, or in no orbital, as between the atoms. Most metals' empty p shells aren't projected on, so their neighbours' counts and shares take in part of that weight.", "The remaining notes are on the crystal's structure and ground state.", "Without a U, the gap in r²SCAN+rVV10 of a compound with moments on an open d shell can be several times too narrow.", "r²SCAN+rVV10 can choose the wrong magnetic order, or give one to a crystal that really has none."], "caution": "Some of these results are doubtful; see the notes after them.", "structure": {"cell": {"a": 7.884, "b": 8.312, "c": 9.763, "alpha": 112.2, "beta": 90.78, "gamma": 100.58}, "sites": [["N", "2i", 0.1255, 0.0559, 0.8413], ["N", "2i", 0.2063, 0.908, 0.0335], ["N", "2i", 0.2421, 0.7994, 0.7785], ["H", "2i", -0.0004, 0.4581, 0.1584], ["H", "2i", 0.0372, 0.4783, 0.3447], ["H", "2i", 0.0604, 0.3007, 0.9018], ["H", "2i", 0.1612, 0.3473, 0.6742], ["H", "2i", 0.2045, 0.5707, 0.2596], ["H", "2i", 0.2002, 0.0169, 0.2598], ["H", "2i", 0.25, 0.3024, 0.2466], ["H", "2i", 0.2754, 0.1093, 0.4841], ["H", "2i", 0.2873, 0.7044, 0.694], ["H", "2i", 0.3024, 0.8364, 0.5314], ["H", "2i", 0.4118, 0.852, 0.3113], ["H", "2i", 0.4478, 0.6185, 0.8397], ["H", "2i", 0.47, 0.3576, 0.9031], ["Cu", "1a", 0, 0, 0], ["Si", "1h", 0.5, 0.5, 0.5], ["C", "2i", 0.0962, 0.4599, 0.2405], ["C", "2i", 0.1141, 0.2022, 0.8157], ["C", "2i", 0.1666, 0.2264, 0.69], ["C", "2i", 0.2003, 0.933, 0.7437], ["C", "2i", 0.2304, 0.0906, 0.5824], ["C", "2i", 0.246, 0.9418, 0.6076], ["C", "2i", 0.2585, 0.9266, 0.1714], ["C", "2i", 0.2794, 0.8051, 0.9179], ["C", "2i", 0.3747, 0.8357, 0.1992], ["C", "2i", 0.3946, 0.7027, 0.9364], ["C", "2i", 0.4405, 0.7181, 0.0781], ["O", "2i", 0.1514, 0.2951, 0.1816], ["F", "2i", 0.2933, 0.5138, 0.5436], ["F", "2i", 0.4255, 0.2963, 0.3618], ["F", "2i", 0.4784, 0.5964, 0.3787]], "relaxed_in": "r²SCAN+rVV10", "starting_structure": "a measured one from the Crystallography Open Database"}, "values": {"filled_shells": {"N 2p": {"electrons_per_atom": 3.6, "centre_eV": -5.41, "lower_mark_eV": -10.2, "upper_mark_eV": -1.3}, "H 1s": {"electrons_per_atom": 0.6, "centre_eV": -6.12, "lower_mark_eV": -10.3, "upper_mark_eV": -3.0}, "Cu 3d": {"electrons_per_atom": 9.3, "centre_eV": -2.15, "lower_mark_eV": -4.5, "upper_mark_eV": -0.6}, "Si 3p": {"electrons_per_atom": 0.6, "centre_eV": -6.08, "lower_mark_eV": -6.5, "upper_mark_eV": -5.2}, "C 2p": {"electrons_per_atom": 2.7, "centre_eV": -5.34, "lower_mark_eV": -9.6, "upper_mark_eV": -1.7}, "O 2p": {"electrons_per_atom": 4.7, "centre_eV": -3.87, "lower_mark_eV": -7.6, "upper_mark_eV": -1.0}, "F 2p": {"electrons_per_atom": 5.7, "centre_eV": -3.99, "lower_mark_eV": -6.6, "upper_mark_eV": -2.4}}, "shares_within_0.3_eV_of_the_valence_band_top_percent": {"C 2p": 46, "N 2p": 36, "Cu 3d": 11, "H 1s": 1, "O 2p": 1, "the rest": 5}, "shares_within_0.3_eV_of_the_conduction_band_bottom_percent": {"Cu 3d": 55, "N 2p": 26, "C 2p": 5, "H 1s": 2, "the rest": 12}, "shares_of_the_highest_filled_state_percent": {"N 2p": 42, "Cu 3d": 33, "C 2p": 8, "H 1s": 3, "the rest": 14}, "shares_of_the_lowest_empty_state_percent": {"Cu 3d": 55, "N 2p": 26, "C 2p": 5, "H 1s": 2, "the rest": 12}, "other_spins_edge_below_the_valence_band_top_eV": 0.1, "other_spins_edge_above_the_conduction_band_bottom_eV": 1.1, "top_and_bottom_have_opposite_spins": true}, "ground_state": {"method": "r²SCAN+rVV10", "program": "our DFT code", "energy_above_hull_meV_per_atom": 207, "magnetic_order": "ferromagnetic", "kind_of_order_is_decided_in_this_method": false}, "notes_on_the_results": {"notes": ["What a shell has below the lowest energy that is counted, as in the 2s bands of N, O and F, is left out, so its count can be short. That limit may run through a band here, so the marks and centres of N 2p and H 1s may depend on it.", "The remaining notes are on the crystal's structure and ground state.", "The magnetic order is undecided, since the lowest states are too close to rank with confidence. The spins lie 7.9 Å or more apart and hardly couple, so they would be paramagnetic at all but the lowest temperatures."]}, "run_times": {"this_property": ["Our DFT code, r²SCAN+rVV10 single point with density of states (64 atoms, 48 k-points, 336-point k-mesh for the density of states, spin-polarised): 40 min on 16 vCPUs (Intel Xeon)."]}}